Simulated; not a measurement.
{"formula": "Si", "space_group": "Fd-3m", "property": "a dopant's or impurity's charge states, levels and formation energy", "of": {"defect": "Tl on Si's site"}, "series": ["Guests on Si's site in Si (Fd-3m)", "Tl on Si's site in different crystals"], "results": {"r²SCAN": {"method": {"name": "r²SCAN supercell at one k-point, searched from several starting structures in PBEsol, corrected for its size, and set against HSE06's band edges, with the energies of the states that are stable or nearly so from a larger supercell of 128 atoms at four k-points", "program": "VASP 6.6.1 for the supercells and the alignment of the band edges, and our DFT code for the host's permittivities, gap in HSE06 and competing phases, with our own scripts for the search, the relaxations and the size correction", "known_error": "As it's run here, 23 levels of single acceptors were 0.20 eV from measured ones on average, or 48% of their mean depth, and mostly too deep. It gave no value for 1 more, which may be the harder ones. The tests of the method as it's run here weren't blind: the calculation, and our rules for which values count, were refined after results on those cases had been seen, though nothing was fitted to them. With earlier builds and no larger supercell, a blind test missed our pass mark on 15 acceptors, whose depths were 0.20 eV from measured ones on average (75% of the mean depth), and mostly too large. Formation energies were checked only for 8 interstitial 3d metals in Si, and were 0.43 eV (16%) from measured ones on average, and mostly too low.", "formation_energies": "They are VASP's, all raised by 0.01 eV, which is our DFT code's difference from it on single points at a charge of −1, each with its own elements. That is because VASP's PAW files here are lighter."}, "values": {"host_band_gap_in_HSE06_eV": 1.14, "stable_charges": [0, -1], "further_charges_may_be_stable": true, "transition_levels": [{"charges": "0/-1", "above_valence_band_eV": 0.29, "below_conduction_band_eV": 0.85}], "formation_energy_with_fermi_level_at_valence_band_top_eV": {"0": 2.45, "-1": 2.74}, "formation_energy_with_fermi_level_in_mid_gap_eV": 2.17, "growth_for_these_energies": {"favours_the_defect": "most", "chemical_potentials_from_elements_at_0_K_eV": {"Tl": 0.0, "Si": 0.0}, "in_equilibrium_with": ["elemental Tl"]}, "unpaired_electrons": {"0": 1, "-1": 0}}, "bader_charges": {"method": "Bader's partition of r²SCAN's density in our DFT code, on VASP's structures and spins, in units of e. They are usually much smaller than formal charges.", "doubt": "For this defect, or for many in silicon, our DFT code warned of the partition, or left some electrons in basins without a nucleus. So all these charges may be far off.", "by_the_cell's_charge": {"0": {"guest": -0.29, "atom_that_it_replaces": 0.0, "nearest_neighbours": [{"element": "Si", "count": 4, "mean_charge": 0.06, "in_the_perfect_crystal": 0.0}]}, "−1": {"atom_that_it_replaces": 0.0, "nearest_neighbours": [{"element": "Si", "count": 4, "mean_charge": 0.19, "in_the_perfect_crystal": 0.0}]}}}, "second_code": {"method": "Our DFT code repeated the stable states in r²SCAN as single points on VASP's structures and spins, with its own PAW files and its own energies of the elements. It then searched each for a lower electronic state, with the spin free and the atoms held. The structures, the band edges, any change in a larger supercell and any hydrogen-like estimate are taken from the first calculation, so those aren't checked.", "levels_above_valence_band": {"(0/−1)": {"VASP_eV": 0.29, "dft_eV": 0.29, "difference_as_percent_of_the_gap": -0.4}}, "formation_energy_from_the_elements_in_mid_gap": {"VASP_eV": 2.16, "dft_eV": 2.17, "difference_as_percent": 0.3}, "search_by_charge": {"0": "It found no state more than 0.05 eV lower.", "−1": "It found no state more than 0.05 eV lower."}}}, "HSE06": {"method": {"name": "HSE06 supercell at one k-point, with the atoms relaxed from where r²SCAN left them after a search in PBEsol, and corrected for its size, with r²SCAN's changes of energy in a larger supercell of 128 atoms at four k-points", "program": "Our DFT code, after the semilocal runs in VASP 6.6.1, with our own scripts for the search, the relaxations and the size correction", "known_error": "As it's run here, 22 levels of single acceptors were 0.12 eV from measured ones on average, or 29% of their mean depth. It gave no value for 2 more, which may be the harder ones. The tests of the method as it's run here weren't blind: the calculation, and our rules for which values count, were refined after results on those cases had been seen, though nothing was fitted to them."}, "values": {"host_band_gap_eV": 1.14, "stable_charges": [0, -1], "further_charges_may_be_stable": true, "transition_levels": [{"charges": "0/-1", "above_valence_band_eV": 0.4, "below_conduction_band_eV": 0.74, "doubt": "Its hole may be widely spread, which in so small a cell makes it too deep"}]}}, "DD-RSH-CAM": {"method": {"name": "DD-RSH-CAM supercell at one k-point, with the atoms relaxed from where r²SCAN left them after a search in PBEsol, and corrected for its size, with r²SCAN's changes of energy in a larger supercell of 128 atoms at four k-points", "program": "Our DFT code, after the semilocal runs in VASP 6.6.1, with our own scripts for the search, the relaxations and the size correction", "known_error": "As it's run here, 20 levels of single acceptors were 0.53 eV from measured ones on average, or 122% of their mean depth, and mostly too deep. We count that as a miss. It gave no value for 4 more, which may be the harder ones. The tests of the method as it's run here weren't blind: the calculation, and our rules for which values count, were refined after results on those cases had been seen, though nothing was fitted to them."}, "values": {"host_band_gap_eV": 1.09, "stable_charges": [1, 0, -1], "transition_levels": [{"charges": "+1/0", "above_valence_band_eV": 0.23, "below_conduction_band_eV": 0.85, "doubt": "One of its states may have a widely spread carrier, so it is less sure"}, {"charges": "0/-1", "above_valence_band_eV": 0.45, "below_conduction_band_eV": 0.64, "doubt": "Its hole may be widely spread, which in so small a cell makes it too deep"}]}}}, "formation_energy_from_the_elements_in_mid_gap": {"about": "The guest comes from its element at 0 K, and any atom that it replaces returns to its own, so no compound limits their chemical potentials. The Fermi level is in the middle of HSE06's gap, and each method has its own lowest charge there. The elements have r²SCAN's structures and magnetic orders in each method, but for weak moments and moves worth under 0.05 eV, and any change that r²SCAN found in a larger supercell is added in each. Unless it's noted otherwise, the r²SCAN and rev-vdW-DF2 values are VASP's, shifted by our DFT code's difference from it on single points in r²SCAN. The HSE06 value comes from the same code and supercells as its levels, with no dispersion forces. The rev-vdW-DF2 value comes from single points in VASP on r²SCAN's structures and spins, at each charge within 0.5 eV of the lowest in r²SCAN. HSE06's and rev-vdW-DF2's formation energies haven't been checked against measurements.", "r²SCAN": {"program": "VASP, shifted towards our DFT code", "charge": -1, "energy_eV": 2.17}, "HSE06": {"program": "our DFT code", "charge": -1, "energy_eV": 2.14, "by_charge_with_fermi_level_at_valence_band_top_eV": {"0": 2.31, "−1": 2.71}}, "rev-vdW-DF2": {"program": "VASP, shifted towards our DFT code", "charge": -1, "energy_eV": 2.25}, "agreement": {"on_the_sign": "they agree", "spread_eV": 0.11, "spread_as_percent_of_the_mean_size": 5}}, "explaining_quantities": {"about": "These are for the first supercell, and the charges that came out stable, except those whose energy is only an estimate. Each functional relaxes from the last one's structure, and stops once it's predicted to gain under 8 meV more (16 in r²SCAN, after its first step), so distances may be a few hundredths of an Å off its own minimum, or still the last one's. One k-point can split bonds that should be equal, by as much as 6% for a soft centre in a narrow gap, and so a splitting of that size doesn't show a real distortion. A guest's move off its site may be false too. Orbitals are Kohn–Sham ones at the supercell's one k-point, which misses the band edges, and count from that functional's own valence-band top with no correction for the cell's charge, so they aren't transition levels. The nearest atoms needn't all be bonded.", "host_band_edges_on_r²SCAN's_structure_with_the_mean_potentials_aligned": {"r²SCAN": {"valence_band_top_eV": 0.0, "conduction_band_bottom_eV": 0.79}, "HSE06": {"valence_band_top_eV": -0.26, "conduction_band_bottom_eV": 0.88}}, "host_static_permittivity_in_r²SCAN_principal_values": [11.7, 11.7, 11.7], "r²SCAN": {"moments_and_shares": "within VASP's atomic spheres", "nearest_atoms_of_the_replaced_atom_Å": {"Si": [2.35, 2.35, 2.36, 2.36]}, "by_charge": {"0": {"nearest_atoms_Å": {"Si": [2.48, 2.48, 2.56, 2.56]}, "guest_off_its_site_Å": 0.09, "largest_move_of_a_host_atom_Å": 0.18, "the_cell's_moment_μB": 1, "moment_on_the_guest_μB": 0.08, "highest_filled_orbital": {"eV": 0.1, "percent_on_the_guest": 12}, "lowest_empty_orbital": {"percent_on_the_guest": 18}}, "-1": {"nearest_atoms_Å": {"Si": [2.48, 2.48, 2.48, 2.48]}, "guest_off_its_site_Å": 0.04, "largest_move_of_a_host_atom_Å": 0.15, "the_cell's_moment_μB": 0, "highest_filled_orbital": {"eV": 0.19, "percent_on_the_guest": 16}, "lowest_empty_orbital": {"eV": 1.22, "percent_on_the_guest": 2}}}}, "HSE06": {"moments_and_shares": "Hirshfeld's and Voronoi's, in our DFT code", "nearest_atoms_of_the_replaced_atom_Å": {"Si": [2.35, 2.35, 2.36, 2.36]}, "by_charge": {"0": {"nearest_atoms_Å": {"Si": [2.51, 2.51, 2.59, 2.59]}, "guest_off_its_site_Å": 0.09, "largest_move_of_a_host_atom_Å": 0.2, "the_cell's_moment_μB": 1, "moment_on_the_guest_μB": 0.16, "highest_filled_orbital": {"eV": 0.07, "percent_on_the_guest": 9}, "lowest_empty_orbital": {"eV": 0.71, "percent_on_the_guest": 14}}, "-1": {"nearest_atoms_Å": {"Si": [2.5, 2.5, 2.5, 2.5]}, "guest_off_its_site_Å": 0.03, "largest_move_of_a_host_atom_Å": 0.16, "the_cell's_moment_μB": 0, "highest_filled_orbital": {"eV": 0.16, "percent_on_the_guest": 11}, "lowest_empty_orbital": {"eV": 1.59, "percent_on_the_guest": 1}}}}, "DD-RSH-CAM": {"moments_and_shares": "Hirshfeld's and Voronoi's, in our DFT code", "nearest_atoms_of_the_replaced_atom_Å": {"Si": [2.35, 2.35, 2.36, 2.36]}, "by_charge": {"+1": {"nearest_atoms_Å": {"Si": [2.52, 2.52, 2.66, 2.66]}, "guest_off_its_site_Å": 0.13, "largest_move_of_a_host_atom_Å": 0.25, "the_cell's_moment_μB": 0, "highest_filled_orbital": {"eV": -0.22, "percent_on_the_guest": 15}, "lowest_empty_orbital": {"eV": 0.64, "percent_on_the_guest": 11}}, "0": {"nearest_atoms_Å": {"Si": [2.51, 2.51, 2.59, 2.59]}, "guest_off_its_site_Å": 0.09, "largest_move_of_a_host_atom_Å": 0.2, "the_cell's_moment_μB": 1, "moment_on_the_guest_μB": 0.15, "highest_filled_orbital": {"eV": 0.09, "percent_on_the_guest": 9}, "lowest_empty_orbital": {"eV": 0.74, "percent_on_the_guest": 13}}, "-1": {"nearest_atoms_Å": {"Si": [2.51, 2.51, 2.51, 2.51]}, "guest_off_its_site_Å": 0.03, "largest_move_of_a_host_atom_Å": 0.17, "the_cell's_moment_μB": 0, "highest_filled_orbital": {"eV": 0.19, "percent_on_the_guest": 11}, "lowest_empty_orbital": {"eV": 1.52, "percent_on_the_guest": 1}}}}}, "structure": {"host": {"relaxed_in": "r²SCAN", "relaxed_by": "our DFT code", "origin_choice": 2, "cell": {"a": 5.444}, "sites": [["Si", "8a", 0.125, 0.125, 0.125]], "starting_structure": "a measured one from the Crystallography Open Database"}, "defect_in_r²SCAN": {"supercell_vectors_Å": [[8.167, -8.167, 0.0], [8.167, 0.0, 8.167], [0.0, -8.167, 8.167]], "the_16_nearest_atoms_from_the_guest_by_charge_Å": {"0": [["Si", 1.47, 1.46, -1.36], ["Si", -1.47, -1.47, -1.35], ["Si", 1.42, -1.43, 1.57], ["Si", -1.44, 1.42, 1.57], ["Si", 0.01, 2.73, -2.65], ["Si", 2.73, 0.01, -2.65], ["Si", -0.02, -2.74, -2.65], ["Si", -2.75, -0.02, -2.65], ["Si", 2.71, -2.72, 0.08], ["Si", -2.72, 2.71, 0.08], ["Si", 2.73, 2.73, 0.08], ["Si", -2.74, -2.74, 0.08], ["Si", 0.0, 2.73, 2.83], ["Si", 2.73, 0.0, 2.83], ["Si", -0.02, -2.74, 2.83], ["Si", -2.74, -0.01, 2.83]], "-1": [["Si", 1.44, 1.44, -1.41], ["Si", -1.43, 1.42, 1.46], ["Si", 1.42, -1.43, 1.46], ["Si", -1.45, -1.45, -1.41], ["Si", 0.02, 2.73, -2.7], ["Si", 2.73, 0.02, -2.7], ["Si", -2.74, -0.03, -2.7], ["Si", -0.03, -2.74, -2.7], ["Si", 2.73, 2.72, 0.02], ["Si", -2.73, -2.73, 0.02], ["Si", 2.73, -2.74, 0.06], ["Si", -2.74, 2.73, 0.06], ["Si", 2.72, -0.02, 2.76], ["Si", -0.02, 2.72, 2.76], ["Si", 0.01, -2.73, 2.76], ["Si", -2.73, 0.01, 2.76]]}}}, "notes": {"on all the methods": ["Charges from +3 to −1 were calculated, in a supercell of 54 atoms whose images lie 11.5 Å apart. There, at one mean-value k-point, away from Γ, VASP relaxed 31 defect structures with PBEsol, and then, with r²SCAN, the best at each charge that the defect held. A relaxation stops, often at its first step in the second functional, once it is predicted to gain under 4 meV more in the first or 8 meV in the second (16 after its first step), and that gain is counted. One that runs out of steps may have up to 50 meV left. The size correction (after Kumagai and Oba) uses a static permittivity of 11.7. Of the structures in PBEsol, 16 began from random distortions, at charges of +2, +1, 0 and −1. Where PBEsol left other forms near the best there, the lowest few were relaxed in r²SCAN too. That stage found no clearly lower state that is counted.", "Spin–orbit coupling is left out, and could move a level in the 6p shell of Tl by half an eV or more, though hardly one in its 6s shell.", "Only the nearest neighbours are listed, so longer bonds may be left out.", "Every value leaves out spin–orbit coupling, which in r²SCAN narrows the host's gap by 0.02 eV (2%).", "The host was relaxed with its symmetry kept. On a coarser k-mesh that both codes took, VASP's gap with the supercell's PAW files differs from our DFT code's in HSE06 by +0.010 eV (+0.9%), and in DD-RSH-CAM by +0.034 eV (+3.1%).", "DD-RSH-CAM's share of exact exchange comes from the electronic permittivity in r²SCAN, and wasn't made self-consistent. Fitted to the screening in the random-phase approximation on r²SCAN's bands, its inverse range is 1.23 Å⁻¹.", "The search can still miss a lower structure. In 91 settled defects of a random sample, twelve further random starting structures at each charge that they held lowered the least energy at some Fermi level by over 0.1 eV in 11, in r²SCAN's first supercell. The median of those falls was 0.4 eV (17% of the gap), and the largest 1.9 eV. Counting unstable charges too, 27 of 424 states fell by over 0.1 eV. This record's values include no such further random structures.", "To scale any error here, 0.1 eV is 8.8% of this crystal's gap in HSE06. The tests and other runs of ours that the methods' notes cite mostly used earlier builds of the programs."], "on r²SCAN": ["Aligned by the mean electrostatic potential, HSE06's valence-band top lies 0.26 eV below r²SCAN's, and its conduction-band bottom 0.09 eV above r²SCAN's, whose gap is 0.79 eV with the supercell's settings. Unless it is said below, a deep level stays put while those edges move, so its depth changes by that edge's shift.", "With r²SCAN, VASP also relaxed the states that are stable or nearly so in a larger supercell, of 128 atoms whose images lie 15.4 Å apart, and corrected them likewise. That changed their energies by +0.01 eV at 0 and −0.12 eV at −1. In that cell they and the perfect crystal were last relaxed with four k-points in place of one, which by itself changed their energies by up to 0.01 eV, except that a state with a trapped or a widely spread carrier kept one, and takes that change from a state without it. The results include those changes, while the structures and the relaxation that follows a capture are the first cell's. Any other charge takes the change of the nearest one that was repeated. Counting from the valence-band top, the first cell alone gave (0/−1) at 0.42 eV. A still larger cell might move (0/−1) and the formation energy by up to as much again, either way.", "At a charge of 0 the hole has a wide orbital made of the band's own states, so that hole's energy is counted from the valence-band top, and moves with it from r²SCAN to HSE06.", "At a charge of −1, it has 4 Si at 2.48 Å, where Si had 4 Si at 2.36 Å. At a charge of 0, with one unpaired electron and 54% of the atoms' spin on one Tl and three Si, it has 4 Si at 2.48 to 2.56 Å, where Si had 4 Si at 2.36 Å.", "The following capture's numbers are only for information, and aren't settled, since a carrier has a wide orbital, which so small a cell confines. At a charge of 0 the defect can capture an electron from the conduction-band bottom, which frees 0.85 eV. The atoms then move, by 1.1 amu^½ Å in mass-weighted distance, and give 0.11 eV to phonons, so the emission peaks at 0.74 eV. By the forces that set off that motion, the phonons' mean energy is 46 meV, and so the Huang–Rhys factor is 2.4. That makes the band 0.17 eV wide at half its height in the cold, and 0.20 eV at 300 K. The two states' parabolas cross 1.2 eV up, which is the classical barrier to capture without light. Any error in HSE06's gap passes into these energies.", "These further numbers aren't settled. A state at a charge of +1 isn't counted, since a carrier is too loosely held for this method to be trusted on its energy. If it is counted, then by r²SCAN's own states, at +3, +2, +1, 0 and −1, (+1/0) lies 0.08 eV above the valence-band top. A carrier in a wide orbital is counted from its band edge there, and moves with it from r²SCAN to HSE06. The energy of so spread a hole depends on the cell. At its one k-point, the perfect crystal's highest filled level lies 0.16 eV below the valence-band top.", "With the Fermi level at the valence-band top, the formation energy is 3.79 eV at a charge of +3 and 2.92 eV at +2. By these runs those charges are never stable, and in a larger cell the defect may not keep them.", "The chemical potentials rest on energies at 0 K in r²SCAN, by our DFT code, of the elements, the host and any competing phases, each relaxed within its symmetry and searched for lower magnetic states in small cells. Those phases were picked from lists of known and predicted crystals by earlier calculations and learned potentials' estimates, so one may have been missed. Unmeasured cells that seem to be only the host with a little of the guest weren't counted."], "on HSE06": ["Our DFT code then relaxed the perfect cell and five of the defect's structures in HSE06, on the same lattice. The perfect cell's atoms hardly moved. The valence-band top is the perfect cell's highest level, moved by HSE06's step from its k-point to the true top, and the gap of 1.1 eV is HSE06's by our DFT code.", "A carrier that is widely spread in r²SCAN isn't shown to be localised in the hybrid. In so small a cell such a hole's exchange with itself and the size correction tend to make its level too deep, and it may really be shallow.", "At each structure's end our DFT code searched for a lower electronic state, with the net spin free. The atoms were held in that search, so it can miss a state that is lower only once they have moved. For the states that count it found none more than 0.03 eV lower.", "With r²SCAN, VASP also relaxed the states that are stable or nearly so in a larger supercell, of 128 atoms whose images lie 15.4 Å apart, and corrected them likewise. That changed their energies by +0.01 eV at 0 and −0.12 eV at −1. In that cell they and the perfect crystal were last relaxed with four k-points in place of one, which by itself changed their energies by up to 0.01 eV, except that a state with a trapped or a widely spread carrier kept one, and takes that change from a state without it. HSE06 wasn't run in that cell, and its energies at those charges are given the same changes. A still larger cell might move a level by up to as much again, either way. Any other charge takes the change of the nearest one that was repeated.", "As the Fermi level rises through the gap, the defect's charge goes from 0 to −1. (0/−1) lies 0.40 eV above the valence-band top and 0.74 eV below the conduction-band bottom. No positive state was found to be stable in the gap (though the crossing (+2/0) lies only 0.12 eV inside the valence band).", "Counting from the valence-band top, the study from r²SCAN's energies, in the same gap, has (0/−1) at 0.29 eV.", "At a charge of −1, it has 4 Si at 2.50 Å, where Si had 4 Si at 2.36 Å. At a charge of 0, with one unpaired electron and 67% of the atoms' spin on one Tl and five Si, it has 4 Si at 2.51 to 2.59 Å, where Si had 4 Si at 2.36 Å.", "The defect's own relaxation in HSE06 gained 0.03 eV at +3, 0.02 eV at +2, 0.01 eV at 0 and 0.01 eV at −1.", "The following capture's numbers are only for information, and aren't settled, since a carrier has a wide orbital, which so small a cell confines. At a charge of 0 the defect can capture an electron from the conduction-band bottom, which frees 0.74 eV. The atoms then move, by 1.3 amu^½ Å in mass-weighted distance, and give 0.20 eV to phonons, so the emission peaks at 0.55 eV. By the forces that set off that motion, the phonons' mean energy is 45 meV, and so the Huang–Rhys factor is 4.4. That makes the band 0.22 eV wide at half its height in the cold, and 0.26 eV at 300 K. The two states' parabolas cross 0.38 eV up, which is the classical barrier to capture without light. Any error in HSE06's gap passes into these energies.", "These further numbers aren't settled. A state at a charge of +1 isn't counted, since a carrier is held only weakly or loosely, and a distortion that wasn't calculated might trap it. If it is counted, then by HSE06's own states, at +3, +2, +1, 0 and −1, (+1/0) lies 0.17 eV above the valence-band top. The energy of so spread a hole depends on the cell. At its one k-point, the perfect crystal's highest filled level lies 0.23 eV below the valence-band top, and the hole gains up to 0.12 eV by exchange with itself."], "on DD-RSH-CAM": ["Our DFT code then relaxed the perfect cell and five of the defect's structures in DD-RSH-CAM, on the same lattice. The perfect cell's atoms hardly moved. The valence-band top is the perfect cell's highest level, moved by DD-RSH-CAM's step from its k-point to the true top, and the gap of 1.1 eV is DD-RSH-CAM's by our DFT code. DD-RSH-CAM's share of exact exchange falls from 100% at short range to 8% at long range, which is the inverse of the crystal's electronic permittivity, and is half way between at 0.4 Å.", "A carrier that is widely spread in r²SCAN isn't shown to be localised in the hybrid. In so small a cell such a hole's exchange with itself and the size correction tend to make its level too deep, and it may really be shallow.", "The study in r²SCAN doesn't give +1 as a stable charge. In the hybrid, our test of the orbitals doesn't show the last carriers there to be the band's own. They may still lie largely on the host's atoms, so that charge is less sure.", "At each structure's end our DFT code searched for a lower electronic state, with the net spin free. The atoms were held in that search, so it can miss a state that is lower only once they have moved. For the states that count it found none more than 0.03 eV lower.", "With r²SCAN, VASP also relaxed the states that are stable or nearly so in a larger supercell, of 128 atoms whose images lie 15.4 Å apart, and corrected them likewise. That changed their energies by +0.01 eV at 0 and −0.12 eV at −1. In that cell they and the perfect crystal were last relaxed with four k-points in place of one, which by itself changed their energies by up to 0.01 eV, except that a state with a trapped or a widely spread carrier kept one, and takes that change from a state without it. DD-RSH-CAM wasn't run in that cell, and its energies at those charges are given the same changes. A still larger cell might move a level by up to as much again, either way. Any other charge takes the change of the nearest one that was repeated.", "As the Fermi level rises through the gap, the defect's charge goes from +1 to 0, then −1. (+1/0) lies 0.23 eV above the valence-band top and 0.85 eV below the conduction-band bottom. (0/−1) lies 0.45 eV above the valence-band top and 0.64 eV below the conduction-band bottom.", "Counting from the valence-band top, the study from r²SCAN's energies, in HSE06's gap of 1.1 eV, has (0/−1) at 0.29 eV. That puts (0/−1) 0.85 eV below HSE06's conduction-band bottom.", "At a charge of −1, it has 4 Si at 2.51 Å, where Si had 4 Si at 2.36 Å. At a charge of 0, with one unpaired electron and 65% of the atoms' spin on one Tl and five Si, it has 4 Si at 2.51 to 2.59 Å, where Si had 4 Si at 2.36 Å. At a charge of +1, it has 4 Si at 2.52 to 2.66 Å, where Si had 4 Si at 2.36 Å.", "The defect's own relaxation in DD-RSH-CAM gained 0.03 eV at +3, 0.02 eV at +2, 0.03 eV at +1, 0.02 eV at 0 and 0.02 eV at −1.", "The following capture's numbers are only for information, and aren't settled, since a carrier has a wide orbital, which so small a cell confines. At a charge of 0 the defect can capture an electron from the conduction-band bottom, which frees 0.64 eV. The atoms then move, by 1.2 amu^½ Å in mass-weighted distance, and give 0.15 eV to phonons, so the emission peaks at 0.49 eV. By the forces that set off that motion, the phonons' mean energy is 45 meV, and so the Huang–Rhys factor is 3.4. That makes the band 0.20 eV wide at half its height in the cold, and 0.23 eV at 300 K. The two states' parabolas cross 0.38 eV up, which is the classical barrier to capture without light. Any error in DD-RSH-CAM's gap passes into these energies.", "The charge 0 is stable by only 0.11 eV, which is within this method's error, so it may not be stable at all."]}, "run_times": ["HSE06 single point, with a search for lower states, in our DFT code, 2 runs (54 atoms): 10 to 11 s each on one H100.", "HSE06 relaxation, with a search for lower states, in our DFT code, 4 runs (54 atoms): 13 to 20 s each on one H200.", "HSE06 band edges of the host in our DFT code (2 atoms): 4 s on 16 vCPUs (AMD EPYC).", "HSE06 relaxation, with a search for lower states, in our DFT code, 2 runs (54 atoms): 73 to 224 s each on 8 vCPUs (AMD EPYC).", "DD-RSH-CAM single point, with a search for lower states, in our DFT code (54 atoms): 16 s on one H100.", "DD-RSH-CAM relaxation, with a search for lower states, in our DFT code, 3 runs (54 atoms): 11 to 26 s each on one H100.", "DD-RSH-CAM band edges of the host in our DFT code (2 atoms): 5 s on 16 vCPUs (AMD EPYC).", "DD-RSH-CAM relaxation, with a search for lower states, in our DFT code, 2 runs (54 atoms): 76 to 222 s each on 8 vCPUs (AMD EPYC).", "DD-RSH-CAM relaxation, with a search for lower states, in our DFT code (54 atoms): 28 s on one H200.", "DD-RSH-CAM single point, with a search for lower states, in our DFT code (54 atoms): 12 s on one H200.", "HSE06 single point of a reference in our DFT code, 2 runs (2 atoms): 7 to 24 s each on 8 vCPUs (AMD EPYC).", "r²SCAN single point, with a search for lower states, in our DFT code, 3 runs (54 atoms): 22 to 41 s each on 8 vCPUs (AMD EPYC).", "r²SCAN single point of a reference in our DFT code, 2 runs (2 atoms): 3 to 4 s each on 8 vCPUs (AMD EPYC)."]}